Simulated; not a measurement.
{"film": "amorphous ZrO₂", "gas": "O₂", "method": "Plane-wave PAW DFT in VASP 6.6.1, at Γ, in fixed periodic cells with one neutral molecule or atom of the gas. The learned potential PET-MAD-S 1.6, with D3, proposed the sites and paths, and chose the optimiser's steps. It knows no spin, so it was shown N₂ in place of O₂. The search can therefore miss places where O₂ takes an electron from the film or reacts with it. Any structure here was then relaxed on r²SCAN+rVV10's own forces, with a cutoff of 400 eV and VASP's standard PAW datasets for most non-metals. Those settings also gave the vibrations, and leave multiple bonds such as N₂'s about 1% too long. Energies are single points at those structures, with more accurate datasets and a cutoff of 600 eV, in r²SCAN+rVV10, rev-vdW-DF2, PBE0-D3(BJ) and r²SCAN. The last lacks long-range dispersion, and any of them may prefer another site or path than the first's. O₂ is held in its triplet. Energies have no zero-point or thermal term, unless they say so.", "cells": "The film is modelled by 6 periodic cells, with no surface, which were chosen from 12 for a low energy and a wide gap. First the learned potential PET-MAD-S 1.6 quenched them from the melt at a median of about 70 K/ps, with springs to keep hot anions from pairing. r²SCAN, in an earlier build of our DFT code, then aged each by keeping whichever of over 100 local disturbances lowered it, and r²SCAN+rVV10 relaxed it to zero stress. This case tried 5 of them, with their atoms relaxed again in VASP.", "check_against_measurements": "This case has no verdict of its own. r²SCAN+rVV10's medians, with zero-point energy, were compared with measurements by marks that were set beforehand. For He, Ne, H₂, O₂, Ar and N₂ in plain, melt-quenched amorphous SiO₂ they're 0.07 eV from silica glass's heats of solution on average, and five bind too strongly. That passes the mark of 0.1 eV, but is 64% of their mean size, so it shows little more than that they're small. SiO₂ of ordinary density that was built by bond switching does the same.", "known_errors": "These are in r²SCAN+rVV10, with percentages of the values' mean size. A case's cells scatter by 0.12 eV (33%) on average, as a standard deviation, so a median of five is itself rough. In cells of 22 films, nearly all of light elements, eight k-points, relaxing at the final settings, or single points in a second code (our DFT code) each moved the value by at most 0.006 eV (under 2%) on average, as did eight copies of the cell with one molecule, in the learned potential. A harder search from another seed found a site more than 0.05 eV lower in 1 of 30 cells, by 0.38 eV (57% of that one).", "film_alone": {"atoms_in_a_cell": {"O": 72, "Zr": 36}, "density_g_per_cm3": 5.53, "median_gap_at_Γ_eV": {"r²SCAN+rVV10": 4.04, "rev-vdW-DF2": 3.6, "PBE0-D3(BJ)": 5.9, "r²SCAN": 4.06}}, "definitions": "A cell's energy of solution is that of moving one molecule or atom from the vacuum to the lowest site found in that cell, and is negative where it binds. The gas has to stay whole, with no new covalent bond, though it may bind to a metal's ion, and H₂O, NH₃, HF and H₂ to any cation. The potential relaxed it from dozens of starts in each cell, and r²SCAN+rVV10 from the lowest few of those. A real film also has rare sites that cells so small lack, which could hold the first of a gas more tightly. The gas's vibrations are harmonic, with the film held. One whose force constant is negative or under 0.05 eV/Å² is listed as soft, and is raised to that wherever it's used. The film's strain energy is that of its atoms as they stand, with the gas taken away, minus the relaxed film's. Two of the film's atoms count as bonded up to 0.33 Å beyond their covalent radii's sum, but not a metal to a metal, Si or Ge, nor two cations that only share an edge. A bond is listed as broken or made only if their distance also changes by more than 0.5 Å.", "cells_with_a_value": 5, "doubts": ["Some of these results are doubtful; see the notes after them."], "free_gas_in_r²SCAN+rVV10": {"bonds_Å": [1.224], "wavenumbers_per_cm": [1640]}, "median_energy_of_solution_eV": {"r²SCAN+rVV10": 0.77, "rev-vdW-DF2": 0.88, "PBE0-D3(BJ)": 1.08, "r²SCAN": 1.13}, "methods_with_dispersion_agree": {"on_the_sign": true, "spread_eV": 0.31, "as_a_percent_of_r²SCAN+rVV10's": 40}, "r²SCAN+rVV10's_median_with_the_gas's_zero-point_energy_eV": 0.82, "by_cell": {"cell 1": {"energy_above_the_free_gas_eV": {"r²SCAN+rVV10": 0.83, "rev-vdW-DF2": 0.91, "PBE0-D3(BJ)": 1.31, "r²SCAN": 1.2}, "r²SCAN+rVV10": {"zero-point_energy_above_the_free_gas's_eV": 0.06, "gas's_wavenumbers_per_cm": [200, 220, 270, 320, 470, 1190], "gas's_bonds_Å": [1.334], "nearest_contacts_Å": "O···Zr 2.32, O···Zr 2.38, O···Zr 2.40, O···O 2.41, O···O 2.51, O···O 2.57", "gas's_Bader_charge": -0.83, "gas's_share_of_its_free_spin": 0.47, "from_its_centre_to_the_untouched_film's_nearest_atom_Å": 1.36, "film's_largest_move_Å": "O 1.72", "film's_strain_energy_eV": 3.0, "part_of_that_which_stays_once_the_film_is_relaxed_without_the_gas_eV": 0.16, "film's_bonds_changed": {"broken": {"Zr–O": 2}, "made": {"Zr–O": 3}}, "gas's_atoms_from_its_centre_Å": "O -0.40 -0.45 0.29; O 0.40 0.45 -0.29", "film's_atoms_within_4_Å_of_that_centre": "O -0.98 -0.70 -2.21; Zr 0.65 -1.98 1.67; Zr -0.54 1.35 -2.30; O -2.15 1.28 -1.07; Zr -2.46 -0.82 -0.83; O 1.17 -0.17 2.56; Zr -0.55 0.90 2.72; O -1.14 -1.11 2.48; O 2.53 -1.32 0.74; O 1.47 1.14 -2.44; O 1.29 2.26 1.79; O 0.56 -3.12 -0.20; O -1.31 2.47 1.52; O 0.22 3.02 -1.05; Zr 2.79 0.64 1.67; O -3.15 0.29 1.07; O 3.07 1.50 -0.14; O 1.84 -1.86 -2.27; O -2.58 -2.69 0.15; Zr -3.06 2.31 0.45; Zr 2.26 2.85 -1.42; Zr 0.15 3.85 0.94"}}, "cell 2": {"energy_above_the_free_gas_eV": {"r²SCAN+rVV10": 0.77, "rev-vdW-DF2": 0.88, "PBE0-D3(BJ)": 1.07, "r²SCAN": 1.13}, "r²SCAN+rVV10": {"zero-point_energy_above_the_free_gas's_eV": 0.05, "gas's_wavenumbers_per_cm": [120, 170, 200, 210, 260, 1530], "gas's_bonds_Å": [1.229], "nearest_contacts_Å": "O···O 2.39, O···O 2.50, O···O 2.55, O···Zr 2.56, O···O 2.60, O···O 2.62", "gas's_Bader_charge": -0.15, "gas's_share_of_its_free_spin": 0.92, "from_its_centre_to_the_untouched_film's_nearest_atom_Å": 2.09, "film's_largest_move_Å": "O 0.51", "film's_strain_energy_eV": 0.44, "film's_bonds_changed": {"made": {"Zr–O": 1}}, "gas's_atoms_from_its_centre_Å": "O -0.34 -0.17 0.48; O 0.34 0.17 -0.48", "film's_atoms_within_4_Å_of_that_centre": "O -1.28 -1.58 -1.50; O -0.34 2.42 0.83; O 1.15 -0.82 2.23; Zr -1.93 1.48 1.64; O -2.82 -0.28 0.77; O 2.92 -0.52 -0.39; O 1.71 1.99 -1.62; O 1.20 -0.65 -2.88; Zr -2.26 -2.41 0.04; Zr 0.39 3.32 -0.84; Zr 2.98 -0.40 1.68; Zr -0.91 -0.86 -3.24; O -0.41 -3.44 0.48; Zr 0.41 -2.68 2.23; O -1.48 -1.95 2.63; O -2.42 0.68 -2.59; O 3.00 1.77 1.08; O 1.46 -3.07 -1.78; O -1.29 0.90 3.54; Zr -3.74 0.60 -1.05; Zr 2.91 -1.64 -2.13; O -1.16 3.20 -2.07"}}, "cell 3": {"energy_above_the_free_gas_eV": {"r²SCAN+rVV10": 0.79, "rev-vdW-DF2": 0.88, "PBE0-D3(BJ)": 1.08, "r²SCAN": 1.13}, "r²SCAN+rVV10": {"zero-point_energy_above_the_free_gas's_eV": 0.06, "gas's_wavenumbers_per_cm": [120, 150, 240, 250, 310, 1480], "gas's_bonds_Å": [1.238], "nearest_contacts_Å": "O···Zr 2.37, O···O 2.43, O···O 2.45, O···O 2.53, O···O 2.56, O···O 2.59", "gas's_Bader_charge": -0.2, "gas's_share_of_its_free_spin": 0.9, "from_its_centre_to_the_untouched_film's_nearest_atom_Å": 1.92, "film's_largest_move_Å": "O 0.54", "film's_strain_energy_eV": 0.43, "film's_bonds_changed": "none", "gas's_atoms_from_its_centre_Å": "O -0.54 0.07 0.29; O 0.54 -0.07 -0.29", "film's_atoms_within_4_Å_of_that_centre": "O -1.14 -0.99 -1.94; O -0.72 -2.48 0.74; O 0.64 2.63 0.34; Zr 2.32 1.51 -0.41; O 2.25 0.60 1.57; O 2.23 -1.81 -0.07; O -0.98 0.81 2.58; O 0.58 1.83 -2.26; O -2.13 2.08 0.43; Zr -0.98 2.82 -1.07; Zr -2.28 -2.09 -0.72; Zr -0.04 -0.11 -3.25; Zr 0.70 1.96 2.59; Zr 1.00 -3.42 0.25; O 3.18 0.26 -1.66; O -3.56 -0.39 -0.40; O -2.50 1.94 -2.17; Zr 3.23 -1.30 1.96; O -0.19 -3.69 -1.54"}}, "cell 4": {"energy_above_the_free_gas_eV": {"r²SCAN+rVV10": 0.59, "rev-vdW-DF2": 0.7, "PBE0-D3(BJ)": 0.92, "r²SCAN": 0.97}, "r²SCAN+rVV10": {"zero-point_energy_above_the_free_gas's_eV": 0.06, "gas's_wavenumbers_per_cm": [130, 180, 220, 270, 300, 1490], "gas's_bonds_Å": [1.235], "nearest_contacts_Å": "O···O 2.31, O···O 2.55, O···Zr 2.56, O···O 2.59, O···O 2.59, O···O 2.62", "gas's_Bader_charge": -0.17, "gas's_share_of_its_free_spin": 0.91, "from_its_centre_to_the_untouched_film's_nearest_atom_Å": 2.26, "film's_largest_move_Å": "O 0.17", "film's_strain_energy_eV": 0.21, "film's_bonds_changed": "none", "gas's_atoms_from_its_centre_Å": "O 0.16 0.39 0.45; O -0.16 -0.39 -0.45", "film's_atoms_within_4_Å_of_that_centre": "O 2.38 0.33 -0.18; O -1.56 -0.72 1.97; O -2.54 0.61 -0.17; O 0.81 -2.29 1.12; Zr -2.36 -1.50 0.26; O -0.61 2.40 -1.38; Zr -1.90 0.91 -2.19; O -1.02 2.54 1.38; O 0.03 0.26 -3.06; O -2.06 -1.22 -2.00; Zr 2.68 -1.40 1.16; O 2.38 -2.02 -1.17; O 0.38 0.50 3.28; Zr -0.05 -1.57 3.01; Zr -2.36 1.36 2.17; O -1.35 -3.32 0.07; Zr 0.24 3.64 0.33; O 1.92 3.01 -0.95; Zr 0.85 2.31 -2.79; O 1.84 2.83 1.66; Zr 0.77 -3.67 -0.49; Zr 3.34 -0.22 -1.86; O 3.09 0.47 2.24; Zr 3.32 2.04 0.47"}}, "cell 5": {"energy_above_the_free_gas_eV": {"r²SCAN+rVV10": 0.67, "rev-vdW-DF2": 0.76, "PBE0-D3(BJ)": 1.1, "r²SCAN": 1.03}, "r²SCAN+rVV10": {"zero-point_energy_above_the_free_gas's_eV": 0.05, "gas's_wavenumbers_per_cm": [110, 150, 190, 270, 270, 1450], "gas's_bonds_Å": [1.241], "nearest_contacts_Å": "O···O 2.39, O···Zr 2.46, O···O 2.47, O···O 2.59, O···O 2.64, O···O 2.68", "gas's_Bader_charge": -0.2, "gas's_share_of_its_free_spin": 0.9, "from_its_centre_to_the_untouched_film's_nearest_atom_Å": 2.18, "film's_largest_move_Å": "O 0.31", "film's_strain_energy_eV": 0.28, "film's_bonds_changed": "none", "gas's_atoms_from_its_centre_Å": "O -0.06 -0.02 -0.62; O 0.06 0.02 0.62", "film's_atoms_within_4_Å_of_that_centre": "O 2.12 0.90 -0.90; O -2.57 0.22 0.01; O 1.50 -2.20 0.56; Zr -1.95 -0.31 1.99; O -1.12 -2.49 -0.66; Zr -1.83 2.40 0.11; O 0.25 3.02 0.15; O -0.07 -0.89 2.92; O -1.47 1.72 2.05; Zr 2.76 -1.09 -0.88; O -1.14 2.30 -1.78; Zr 0.86 2.42 -1.80; O 1.34 -1.91 -2.23; O -1.07 -0.77 -2.98; Zr -2.58 -1.24 -1.57; O 2.65 0.49 2.32; Zr 0.67 -3.48 -0.96; Zr 3.34 1.90 0.55; O 1.07 1.15 -3.57"}}}, "notes_on_the_results": {"doubts": ["At cell 1's lowest site, the gas has taken 0.8 of an electron, so it's partly an ion, which semilocal functionals tend to favour.", "At cell 1's lowest site, some of the gas's spin has passed to the film."]}, "run_times": ["r²SCAN+rVV10 relaxation and vibrations of the free gas, in VASP (2 atoms): 442 s on 16 vCPUs (AMD EPYC).", "single points in r²SCAN+rVV10, then rev-vdW-DF2, then r²SCAN, then PBE0-D3(BJ), in VASP, 16 runs (2 to 110 atoms): 340 to 11,719 s each on 16 vCPUs (AMD EPYC, Intel Xeon).", "r²SCAN+rVV10 relaxation of the film alone, in VASP, 13 runs (108 atoms): 256 to 1,475 s each on 16 vCPUs (AMD EPYC, Intel Xeon).", "the search for sites and paths with the learned potential PET-MAD-S 1.6, 5 runs (110 atoms): 5,512 to 11,602 s each on 16 vCPUs (AMD EPYC).", "r²SCAN+rVV10 relaxation of the gas at a site, in VASP, 12 runs (110 atoms): 803 to 2,358 s each on 16 vCPUs (AMD EPYC, Intel Xeon).", "r²SCAN+rVV10 search for the saddle at a top, in VASP, 48 runs (110 atoms): 853 to 14,436 s each on 16 vCPUs (AMD EPYC, Intel Xeon).", "r²SCAN+rVV10 relaxations from both sides of the highest top, in VASP, 5 runs (110 atoms): 1,451 to 8,859 s each on 16 vCPUs (AMD EPYC, Intel Xeon).", "single points in r²SCAN+rVV10, in VASP, 10 runs (108 atoms): 436 to 795 s each on 16 vCPUs (AMD EPYC, Intel Xeon).", "r²SCAN+rVV10 vibrations of the gas in the held film, in VASP, 10 runs (110 atoms): 1,764 to 3,290 s each on 16 vCPUs (AMD EPYC, Intel Xeon)."]}